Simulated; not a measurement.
{"formula": "BSCl", "space_group": "Pnma", "property": "effective masses", "method": {"name": "r²SCAN+rVV10 without spin–orbit coupling or phonons, as the bare bands' conductivity masses, averaged over each edge's carriers at 300 K", "program": "The DFT code and BoltzTraP2 26.3.1", "known_error": "In our tests against HSE06 with spin–orbit coupling, r²SCAN's mean masses were 8% off for the electrons of 12 semiconductors and 13% off for the holes of nine, which were mostly too light."}, "notes": ["The layers lie in the bc plane.", "A carrier's mass is the harmonic mean over directions.", "The distance to the next band is the least at one k-point, among the states within 0.1 eV of the edge.", "The remaining notes are on the crystal's structure and ground state.", "The gap in r²SCAN+rVV10 is typically 20 to 30% too narrow, by our tests."], "structure": {"cell": {"a": 12.79, "b": 3.121, "c": 5.221}, "sites": [["B", "4c", 0.2076, 0.25, 0.1754], ["S", "4c", 0.2116, 0.25, 0.7951], ["Cl", "4c", 0.073, 0.25, 0.2629]], "relaxed_in": "r²SCAN+rVV10", "starting_structure": "a calculated one from the Alexandria database"}, "values": {"electron_mass_mₑ": 0.41, "electron_masses_by_direction_mₑ": {"along b": 0.15, "along c": 1.6, "along a": 24}, "electron_mass_within_layers_mₑ": 0.28, "electron_density_of_states_mass_mₑ": 1.5, "effective_density_of_conduction_states_at_300_K_per_cm3": 4.5e+19, "conduction_bottom_at": "Γ", "distance_to_the_next_conduction_band_eV": 0.0, "hole_mass_mₑ": 1.1, "hole_masses_by_direction_mₑ": {"along b": 0.41, "along c": 7.7, "along a": 14}, "hole_mass_within_layers_mₑ": 0.77, "hole_density_of_states_mass_mₑ": 3.0, "effective_density_of_valence_states_at_300_K_per_cm3": 1.3e+20, "valence_top_at": "Γ", "distance_to_the_next_valence_band_eV": 0.0}, "ground_state": {"method": "r²SCAN+rVV10", "program": "dft", "energy_above_hull_meV_per_atom": 35, "magnetic_order": "none"}, "run_times": {"this_property": ["r²SCAN+rVV10 single point with band energies, 6 runs (12 atoms, 48 k-points): from 7 s (bands at 89 k-points) to 12 s (bands at 247 k-points) on 16 vCPUs (Intel Xeon), summing to 53 s.", "BoltzTraP2, band interpolation and Boltzmann transport (12 atoms, 7 bands, 624 irreducible k-points): 22 s on 4 vCPUs (AMD EPYC).", "Together these used 16 vCPU-minutes."]}}